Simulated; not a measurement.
{"formula": "Rb(O2)4F6", "space_group": "P-1", "property": "magnetic ordering temperature, exchange couplings and magnons", "method": {"name": "r²SCAN linear response, with a classical Monte Carlo", "program": "The DFT code and UppASD 6.0.2", "known_error": "Our tests had too few crystals with such spins to give its error."}, "notes": ["The spins are turned slightly, with all the electrons free to relax, and the energy is mapped on E = −Σ J e·e over pairs of unit vectors, so a positive J favours parallel spins.", "The response is on a k-mesh of 54 points, with 312 empty bands and a smearing of 0.05 eV.", "The Curie–Weiss temperature is much rougher than an ordering temperature, and can have the wrong sign where couplings compete.", "An element's sites are numbered as they come in the structure.", "The remaining notes are on the crystal's structure and ground state.", "Where the moments lie on non-metals, the gap in r²SCAN+rVV10 can be far narrower than a hybrid functional's.", "r²SCAN+rVV10 can choose the wrong magnetic order, or give one to a crystal that really has none."], "caution": "Some of these results are doubtful; see the notes after them.", "values": {"neel_temperature_K": null}, "structure": {"cell": {"a": 5.139, "b": 5.466, "c": 7.891, "alpha": 80.43, "beta": 76.89, "gamma": 84.73}, "sites": [["Rb", "1a", 0, 0, 0], ["O", "2i", 0.0002, 0.746, 0.5779], ["O", "2i", 0.2325, 0.759, 0.5445], ["O", "2i", 0.4583, 0.5186, 0.2485], ["O", "2i", 0.4602, 0.3207, 0.863], ["F", "2i", 0.1235, 0.2404, 0.6105], ["F", "2i", 0.0794, 0.4663, 0.102], ["F", "2i", 0.4281, 0.9726, 0.1941]], "relaxed_in": "r²SCAN+rVV10", "starting_structure": "a calculated one from the Alexandria database"}, "ground_state": {"method": "r²SCAN+rVV10", "program": "dft", "energy_above_hull_meV_per_atom": 22, "magnetic_order": "antiferromagnetic"}, "notes_on_the_results": {"notes": ["None of the figures below is given as a value, since its spins lie on molecules or small clusters, whose atoms turn together, and the model takes each atom for a spin of its own.", "In this calculation it is an insulator. Its spins are O1 0.42, O2 0.57, O3 0.57, O4 0.40 and F2 0.46 μB, as the DFT code shares out the whole cell's spin among its atoms, which gives them much of what they induce around them. The moments on F1 (0.17 μB) and F3 (0.18 μB) count as induced, and not as spins.", "The chief couplings in meV, each with the first atom's number of such neighbours and how their spins lie: O3–O4 +253.1 (1 at 1.17 Å, parallel); O1–O2 +258.0 (1 at 1.17 Å, parallel); F2–F2 +299.3 (1 at 1.93 Å, parallel); O3–F2 +2.2 (1 at 2.54 Å, opposed), −7.2 (1 at 4.32 Å, opposed), −0.6 (1 at 5.40 Å, opposed); O1–F2 +1.7 (1 at 2.56 Å, opposed); O4–F2 −0.44 (1 at 2.56 Å, parallel), −5.3 (1 at 2.82 Å, opposed); O2–F2 −4.0 (1 at 3.01 Å, opposed); O1–O4 +1.3 (1 at 3.97 Å, opposed), −0.7 (1 at 3.97 Å, opposed).", "All of one atom's couplings add up to: O1 +259, O2 +266, O3 +263, O4 +264, F2 +315 meV. In such a sum each counts as positive where it favours this order. The model fades them out between 7 and 14 Å, and each sum is of the faded ones, though the chief couplings are given whole. In the model, parallel spins lie 9.4 meV per spin above this order, with the structure held.", "This order isn't quite stable in the model, but cooling it in UppASD finds nothing that is lower by a thousandth of its energy.", "In a classical Monte Carlo (UppASD) it is disordered even at a twenty-fifth of the 1170 K of mean field, so no ordering temperature or magnons are given. Its couplings of over a twentieth of the strongest join the spins only into small groups. The Curie–Weiss temperature is +937 K for these classical spins.", "With the same couplings, quantum spins that all had one S would have mean-field and Curie–Weiss temperatures (S + 1)/S times as large as these classical ones. But the model's moments differ in size, and if the real spins do too, no such factor holds."]}, "run_times": {"this_property": ["r²SCAN single point (30 atoms, 45 k-points, spin-polarised, light settings): 27 s on 16 vCPUs (Intel Xeon).", "r²SCAN single point with exchange couplings (30 atoms, 54 k-points, spin-polarised): 51 min on 16 vCPUs (Intel Xeon).", "UppASD, classical Heisenberg Monte Carlo temperature scan with the model's ground state and spin waves (20 spins and 5,370 couplings per cell, supercells of some thousands of spins): 13 s on 16 vCPUs (Intel Xeon).", "Together these used 14 vCPU-hours."]}}